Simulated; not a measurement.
{"formula": "LaAuSe2", "space_group": "Pbcm", "property": "surface energy and band edges", "of": {"face": "(1 1 0)", "termination": "2 Se, with LaSe at 0.21 Å beneath it as cut"}, "method": {"name": "r²SCAN+rVV10 on a slab, with HSE06 for the band edges that are marked so", "program": "dft", "known_error": "In our tests on ten faces, ionisation energies were on average 0.4 eV off in HSE06 and 0.8 in r²SCAN, and up to 1.1 and 1.7 too low (MgO), and seven faces' affinities 0.3 and 0.4 eV off on average, and up to 0.9 and 1.2; the surface energy is untested."}, "notes": ["The cut breaks 10.0 La–Se (3.03 to 3.63 Å) and 5.0 Au–Se (2.72 Å) bonds per nm², besides 5.0 Au–Se (3.34 Å) contacts, for the two new faces together.", "The slab is bare and stoichiometric. A learned potential (PET-OMat) chose its cut and starting positions, from which r²SCAN+rVV10 relaxed it, with its middle held. A reconstruction may have been missed.", "The values leave out spin–orbit coupling.", "The remaining notes are on the crystal's structure and ground state.", "The gap in r²SCAN+rVV10 is typically 20 to 30% too narrow, by our tests."], "values": {"surface_energy_J_per_m2": 0.71, "ionisation_energy_eV": 5.26, "electron_affinity_eV": 3.91, "ionisation_energy_hse06_eV": 5.51, "electron_affinity_hse06_eV": 3.68, "gap_at_face_eV": 1.35, "tensile_surface_stress_averaged_over_directions_N_per_m": 0.1, "outer_atoms_move_out_from_slab_middle_A": {"Se": 0.14}}, "structure": {"cell": {"a": 6.462, "b": 7.595, "c": 8.062}, "sites": [["La", "4d", 0.1686, 0.0393, 0.25], ["Au", "4c", 0.4946, 0.25, 0], ["Se", "4c", 0.9161, 0.25, 0], ["Se", "4d", 0.3746, 0.4167, 0.25]], "relaxed_in": "r²SCAN+rVV10", "starting_structure": "a calculated one from the Alexandria database", "slab": {"atoms": 80, "thickness_A": 24.6, "surface_cell": {"a": 8.06, "b": 9.97, "gamma": 90.0}}}, "ground_state": {"method": "r²SCAN+rVV10", "program": "dft", "energy_above_hull_meV_per_atom": 52, "magnetic_order": "none"}, "notes_on_the_results": {"notes": ["Another cut of this face gives 0.67 J/m²."]}, "run_times": {"this_property": ["The learned potential PET-OMat, first guess at the structure, which DFT may not use (16 atoms): 8 s on 4 vCPUs (Intel Xeon).", "The learned potential PET-OMat, screening and relaxations of candidate slabs, 3 runs (at most 128 atoms): from 39 s (1 face) to 7.7 min (12 faces) on 16 vCPUs (AMD EPYC), summing to 10 min.", "r²SCAN+rVV10 relaxation in a fixed cell, 8 runs (cell with vacuum): from 18 s (32 atoms, 6 k-points, 7 steps) to 93 s (80 atoms, 4 k-points, 7 steps) on 16 vCPUs (AMD EPYC), summing to 5.7 min.", "r²SCAN+rVV10 single point, 11 runs (cell with vacuum): from 11 s (32 atoms, 9 k-points) to 53 s (80 atoms, 9 k-points) on 16 vCPUs, summing to 4.4 min.", "r²SCAN+rVV10 single point, 4 runs: from 21 s (16 atoms, 45 k-points) to 37 s (16 atoms, 36 k-points) on 4 vCPUs (Intel Xeon), summing to 2.1 min.", "r²SCAN+rVV10 single point with band energies, 4 runs (cell with vacuum): from 34 s (48 atoms, 9 k-points, bands at 16 k-points) to 2.9 min (80 atoms, 9 k-points, bands at 14 k-points) on 16 vCPUs, summing to 7.6 min.", "r²SCAN+rVV10 single point with band energies, 2 runs (16 atoms, bands at 1 k-point): 18 s (54 k-points) and 31 s (24 k-points) on 4 vCPUs (Intel Xeon).", "HSE06 single point with band energies (16 atoms, 54 k-points, bands at 5 k-points): 42 s on 32 vCPUs (Intel Xeon).", "HSE06 single point, 4 runs (4 k-points, cell with vacuum): from 45 s (32 atoms) to 2.9 min (48 atoms) on 16 vCPUs, summing to 7.5 min.", "Together these used 10 vCPU-hours.", "These runs were for 4 cuts of its faces together."]}}